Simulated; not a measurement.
{"formula": "Nb2MnFe3", "space_group": "R-3m", "property": "orbital make-up of the electronic states", "method": {"name": "r²SCAN, with Löwdin's projections of the states", "program": "our DFT code", "known_error": "In our tests on 61 crystals, our DFT code and VASP agreed within 0.05 eV on a centre and 1 point on a share nine times in ten, but another choice of orbitals often changes a share by 10 to 60% of itself, and typically moves a centre by 0.1 eV, or by 0.3 for an early metal's d and 0.7 for a metal's p."}, "notes": ["Our DFT code projects the states on free atoms' orbitals, made orthogonal by Löwdin's method, and our own script averages over energy, so counts and shares are approximate.", "A shell's centre is the mean energy of the middle 80% of its filled states, over all its element's atoms, and its marks are the means around their 10% and 90% points. Its count includes its share of the bonds, so a formally empty shell has one too.", "Energies are from the Fermi level, and states are counted down to −12 eV, or −17 for Nb 4d. A shell may have gaps between its marks, so its centre is a mean and needn't be a level. Weight in a distant band can pull a mark far out, and the centre too.", "Densities of states are of both spins, and are converged to about 5%, except beside narrow peaks and in dips. Those at the Fermi level are averaged over about 0.1 eV, so beside a steep edge they take in its tail.", "The rest of the states lies in shells that aren't named, such as most elements' outer s, or in no orbital, as between the atoms. Most metals' empty p shells aren't projected on, so their neighbours' counts and shares take in part of that weight.", "The remaining notes are on the crystal's structure and ground state.", "r²SCAN puts the magnetic metals Cr, Fe and Co too low in energy beside many of their compounds, so one that has been made can seem unstable, most of all where that element is among its competing phases.", "A non-collinear magnetic order, of which none was calculated, may be lower.", "r²SCAN can give a metal moments that are too large, or that the real one lacks, and can choose the wrong order."], "caution": "The crystal's structure or ground state is in some doubt; see the notes after the results.", "structure": {"cell": {"a": 4.856, "c": 12.105}, "sites": [["Nb", "6c", 0, 0, 0.3731], ["Mn", "3a", 0, 0, 0], ["Fe", "9d", 0.5, 0, 0.5]], "relaxed_in": "r²SCAN", "starting_structure": "a calculated one from the Alexandria database"}, "values": {"filled_shells": {"Nb 4d": {"electrons_per_atom": 4.4, "centre_eV": -2.24, "lower_mark_eV": -4.6, "upper_mark_eV": -0.5}, "Mn 3d": {"electrons_per_atom": 5.7, "centre_eV": -2.59, "lower_mark_eV": -4.3, "upper_mark_eV": -0.6}, "Fe 3d": {"electrons_per_atom": 6.7, "centre_eV": -2.74, "lower_mark_eV": -4.5, "upper_mark_eV": -0.9}}, "mean_states_per_eV_per_atom_in_ranges_from_the_fermi_level": {"−1.5 to 0 eV": 1.07, "−0.3 to 0 eV": 0.91, "0 to 0.3 eV": 0.97, "0 to 1.5 eV": 1.04}, "shares_at_the_fermi_level_percent": {"Nb 4d": 35, "Fe 3d": 32, "Mn 3d": 17, "the rest": 15}}, "ground_state": {"method": "r²SCAN", "program": "our DFT code", "energy_above_hull_meV_per_atom": 44, "magnetic_order": "antiferromagnetic"}, "notes_on_the_results": {"notes": ["Within 1.5 eV of the Fermi level the density of states, per eV and atom and averaged over about 0.1 eV, is highest (1.68) at −1.25 eV. Within 1.5 eV of the Fermi level it is lowest (0.75) at −0.55 eV.", "The remaining notes are on the crystal's structure and ground state.", "Another structure of this formula, one from OQMD in space group P6_3/mmc, lies 9 meV per atom below the crystal.", "In its magnetic order, a distortion shifts atoms by up to 0.06 Å, which is averaged out in the structure that is given."]}, "run_times": {"this_property": ["Our DFT code, r²SCAN single point with density of states (12 atoms, 9×9×9 k-mesh, 16×16×16 k-mesh for the density of states, spin-polarised): 2.9 min on 16 vCPUs (AMD EPYC)."]}}